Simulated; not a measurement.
{"formula": "Zr2FeP", "space_group": "Amm2", "property": "Bader charges", "method": {"name": "r²SCAN, with Bader's analysis of the density", "program": "our DFT code", "known_error": "In our tests on over 100 crystals, our DFT code's and VASP's mean charges of an element differed by 0.01 e in the median, and by about 0.3 e at most, in perchlorates, where our DFT code's match a calculation with all the electrons."}, "notes": ["Sites are numbered by element in the order of the structure's list, and are given only where an element's atoms differ by 0.05 e or more.", "A Bader charge is not an oxidation state: in a salt it's usually smaller, and in an alloy it also counts how the atoms share the space.", "Our own script averages the atoms' charges, and gives any maximum of the density on a bond between two like atoms of a non-metal or metalloid to those atoms.", "Electrons between the atoms, as in an electride, count as an atom's unless the density has a maximum there.", "The remaining notes are on the crystal's structure and ground state.", "r²SCAN puts the magnetic metals Cr, Fe and Co too low in energy beside many of their compounds, so one that has been made can seem unstable, most of all where that element is among its competing phases.", "r²SCAN can give a metal moments that are too large, or that the real one lacks, and can choose the wrong order."], "structure": {"cell": {"a": 3.77, "b": 3.629, "c": 9.958}, "sites": [["Zr", "2a", 0, 0, 0], ["Zr", "2b", 0.5, 0, 0.2869], ["Fe", "2a", 0, 0, 0.7223], ["P", "2b", 0.5, 0, 0.5701]], "relaxed_in": "r²SCAN", "starting_structure": "a calculated one from the Alexandria database"}, "values": {"mean_charges_e": {"Zr": 1.36, "Fe": -0.96, "P": -1.77}, "charges_of_unlike_sites_e": {"Zr1": 1.39, "Zr2": 1.33}, "mean_basin_volumes_Å3": {"Zr": 15.0, "Fe": 17.3, "P": 20.7}}, "ground_state": {"method": "r²SCAN", "program": "our DFT code", "energy_above_hull_meV_per_atom": 92, "magnetic_order": "antiferromagnetic"}, "run_times": {"this_property": ["Our DFT code, r²SCAN single point with Bader charges (8 atoms, 1,600 k-points, spin-polarised): 1.9 min on 16 vCPUs (AMD EPYC)."]}}